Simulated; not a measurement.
{"formula": "CdAlSbTe", "space_group": "R3m", "property": "point defect", "of": {"defect": "Al vacancy"}, "method": {"name": "r²SCAN+rVV10 supercell at one k-point, searched from several starting structures in PBEsol, corrected for its size, and set against HSE06's band edges", "program": "VASP 6.6.1, with our DFT code for the band edges and the permittivity, and pydefect 0.10.1 for the correction", "known_error": "This sort of defect wasn't checked systematically, but donors' levels deeper than 0.1 eV were 0.4 eV from measured ones on average, and anion vacancies' 0.6 eV; formation energies were 0.5 eV off for Schottky and Frenkel pairs, nearly all in halides, and a like calculation of neutral oxygen vacancies was 0.8 eV off."}, "notes": ["Charges from +1 to −3 were calculated, in a supercell of 48 atoms whose images lie 11.8 Å apart. There, at one mean-value k-point, away from Γ, VASP relaxed 27 defect structures with PBEsol, and then, with r²SCAN+rVV10, the best at each charge that the defect held. A relaxation stops, often at its first step in the second functional, once it is predicted to gain under 4 meV more in the first or 8 meV in the second, and that gain is counted. One that runs out of steps may have up to 50 meV left. The size correction (after Kumagai and Oba) uses a static permittivity of 11.0 to 11.6 by axis.", "At a charge of −1 or above, the vacancy's holes can bond the anions around it in many ways. So further starting structures brought those anions together, or moved one towards the empty site. The most promising new structures, if any, were also relaxed in r²SCAN+rVV10, and count where it finds them clearly lower. A still lower one isn't ruled out.", "The remaining notes are on the crystal's structure and ground state.", "The gap in r²SCAN+rVV10 is typically 20 to 30% too narrow, by our tests.", "With spin–orbit coupling a gap in r²SCAN+rVV10 is usually too narrow, so it needn't be nearer the real one than the gap without."], "caution": "Some of these results are doubtful; see the notes after them.", "values": {"host_band_gap_eV": 1.78, "stable_charges": [1, -2, -3], "further_charges_may_be_stable": true, "transition_levels": [{"charges": "+1/-2", "above_valence_band_eV": 0.61, "below_conduction_band_eV": 1.17}, {"charges": "-2/-3", "above_valence_band_eV": 1.16, "below_conduction_band_eV": 0.62}], "formation_energy_with_fermi_level_at_valence_band_top_eV": {"+1": 2.13, "0": 2.96, "-1": 3.42, "-2": 3.97, "-3": 5.13}, "formation_energy_with_fermi_level_in_mid_gap_eV": 2.19, "growth_for_these_energies": {"favours_the_defect": "most", "chemical_potentials_from_elements_at_0_K_eV": {"Al": -0.47}, "in_equilibrium_with": ["the phases into which the crystal would decompose, in its place", "elemental Sb", "solid AlSb from the Materials Project"]}, "opposite_growth": {"chemical_potentials_from_elements_at_0_K_eV": {"Al": 0.0}, "in_equilibrium_with": ["the phases into which the crystal would decompose, in its place", "elemental Al"], "adds_to_formation_energy_eV": 0.48}, "unpaired_electrons": {"+1": 0, "-2": 1, "-3": 0}, "capture_of_a_carrier": {"charge_before": -3, "captures": "hole", "zero_phonon_line_eV": 1.16, "relaxation_energy_eV": 0.16, "mean_phonon_energy_meV": 21, "huang_rhys_factor": 7.7, "classical_barrier_to_nonradiative_capture_eV": 1.57, "emission_peak_if_radiative_eV": 1.0, "emission_width_at_300_K_eV": 0.22}}, "structure": {"cell": {"a": 4.44, "c": 22.177}, "sites": [["Cd", "3a", 0, 0, 0], ["Al", "3a", 0, 0, 0.4946], ["Sb", "3a", 0, 0, 0.1249], ["Te", "3a", 0, 0, 0.614]], "relaxed_in": "r²SCAN+rVV10", "starting_structure": "a calculated one from the Materials Project"}, "ground_state": {"method": "r²SCAN+rVV10", "program": "our DFT code", "energy_above_hull_meV_per_atom": 15, "magnetic_order": "none"}, "notes_on_the_results": {"notes": ["Aligned by the mean electrostatic potential, HSE06's valence-band top lies 0.21 eV below r²SCAN+rVV10's, and its conduction-band bottom 0.08 eV above r²SCAN+rVV10's, whose gap is 1.49 eV with the supercell's settings. These values leave out spin–orbit coupling, which narrows the ground state's gap by 0.23 eV. Unless it is said below, a deep level stays put while those edges move, so its depth changes by that edge's shift.", "The level (+1/−2) takes more than one electron at once (negative U), and there the charge 0 lies 0.21 eV higher and −1 lies 0.06 eV higher.", "At a charge of −3, its nearest Te (at first 2.65 Å away) moves about 0.2 Å inwards, and its 3 nearest Sb (at first 2.69 Å away) move about 0.25 Å inwards. At a charge of −2, with one unpaired electron and 47% of the atoms' spin on one Sb, its nearest Te (at first 2.65 Å away) moves about 0.2 Å inwards, and its 3 nearest Sb (at first 2.69 Å away) move by 0.1 to 0.3 Å inwards. At a charge of +1, one Sb atom nearby moves 2.4 Å, into the empty site, and then has 1 Te at 2.87 Å, 2 Sb at 2.88 Å and 1 Cd at 3.45 Å.", "These energies put the crystal 15 meV per atom above its competing phases of other formulas, which is within the functional's error, so it is taken as level with them, which narrows the chemical potentials' range or fixes them.", "At a charge of −3 the defect can capture a hole from the valence-band top, which frees 1.16 eV. The atoms then move, by 3.4 amu^½ Å in mass-weighted distance, and give 0.16 eV to phonons, so the emission peaks at 1.00 eV. Of that relaxation, 0.04 eV is the correction for the cell's size, mostly for the ions' polarisation beyond it. The motion and its forces are only those within the cell. By the forces that set off that motion, the phonons' mean energy is 21 meV, and so the Huang–Rhys factor is 7.7. That makes the band 0.13 eV wide at half its height in the cold, and 0.22 eV at 300 K. The two states' parabolas cross 1.6 eV up, which is the classical barrier to capture without light. Any error in HSE06's gap passes into these energies. Stiff modes rule the phonons' mean energy, so the Huang–Rhys factor is a lower bound. In our tests in GaN, this method's emission peaks were 0.15 to 0.9 eV too low.", "With the Fermi level less than 0.07 eV below the conduction-band bottom its energy is below zero, so it would form until it had pushed the Fermi level back.", "The size correction reaches 1.7 eV, so the energy at a charge of −3 is less sure. No charge more positive than +1 was calculated, though one was stable low in the gap for most such vacancies that we took further, so a level may be missing. At a charge of +1 it has in effect become Sb on Al's site beside a vacancy of Sb. No barrier to that change was calculated, so a plain vacancy may persist, with other levels. Only the nearest neighbours are listed, so longer bonds may be left out."]}, "run_times": {"this_property": ["Our DFT code, r²SCAN single point, 2 runs (4 atoms): 2 s (75 k-points) and 7 s (338 k-points) on 4 vCPUs.", "Our DFT code, r²SCAN single point with band energies, 3 runs (4 atoms): from 3 s (75 k-points, bands at 3 k-points) to 14 s (196 k-points, bands at 4 k-points) on 4 vCPUs (AMD EPYC), summing to 23 s.", "Our DFT code, HSE06 single point with band energies (4 atoms, 75 k-points, bands at 1 k-point): 25 s on 16 vCPUs (AMD EPYC).", "Our DFT code, r²SCAN DFPT Γ-point phonons, permittivity and Born charges with their ground state (4 atoms, 108 k-points, 432-point k-mesh for the density and further k-points of its own for the field's response): 3.5 min on 4 vCPUs (Intel Xeon).", "pydefect, finite-size charge corrections, 32 runs: 2 to 3 s each on 4 vCPUs, summing to 67 s.", "Its runs, timed or not, include those on the perfect crystal, and any on an element, but not those behind its hull of competing phases."]}}